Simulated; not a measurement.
{"formula": "NaCePuCl6", "space_group": "P4_2nm", "property": "electric field gradients and quadrupole couplings", "method": {"name": "r²SCAN+U (U = 1 eV on Ce and 1 eV on Pu)", "program": "dft", "known_error": "In our tests on 74 crystals, none a known magnet or with a U, 83 quadrupole couplings lay typically 10% from the measured ones, but small ones can be far off, and in four salts with nearly degenerate d orbitals Fe's Mössbauer splittings were mostly 1.6 to 3 times too large."}, "notes": ["The gradients are for atoms at rest. Vzz is the tensor's principal value of largest size. A coupling is the size of eQVzz/h, for the isotope's tabulated quadrupole moment Q (Stone, IAEA, INDC(NDS)-0833, 2021). A site's number counts its element's sites in the structure's order.", "Spin–orbit coupling is left out, which can move the gradients at and beside Ce and Pu. In our tests it moved some heavy elements' by next to nothing, and Bi's in Bi₂Se₃ by over half.", "The gradients are those of the magnetic state, whose order, uneven filling of the orbitals or slight distortion can give a site a gradient or an asymmetry that the structure's symmetry forbids. Where it makes a site's atoms differ, the largest is given. An NQR line leaves out the hyperfine field of that order, which would split it.", "The remaining notes are on the crystal's structure and ground state.", "In our tests on UO₂, CeO₂ and CeF₃, the gap in r²SCAN+U was about 1 to 3 eV too narrow (against the measured gaps in Chen and Kaltsoyannis, J. Phys. Chem. C 126, 11426, 2022; Lukens et al., Chemical Science, 2023; and Itoh et al., Journal of Luminescence, 2009).", "r²SCAN+U can choose the wrong magnetic order, or give one to a crystal that really has none."], "caution": "Some of these results are doubtful; see the notes after them.", "structure": {"cell": {"a": 6.602, "c": 12.91}, "sites": [["Na", "2a", 0, 0, 0], ["Ce", "2a", 0, 0, 0.3339], ["Pu", "2a", 0, 0, 0.6668], ["Cl", "4c", 0.1968, 0.1968, 0.4987], ["Cl", "4c", 0.1947, 0.1947, 0.1676], ["Cl", "4c", 0.1983, 0.1983, 0.835]], "relaxed_in": "r²SCAN+U (U = 1 eV on Ce and 1 eV on Pu)", "starting_structure": "a calculated one from the Alexandria database"}, "values": {"sites": {"Na": {"Vzz_1e21_V_per_m2": -0.125, "asymmetry": 0.53, "isotope": "23Na", "quadrupole_coupling_size_MHz": 0.316, "highest_NQR_line_MHz": 0.165}, "Ce": {"Vzz_1e21_V_per_m2": null}, "Pu": {"Vzz_1e21_V_per_m2": null}, "Cl1": {"Vzz_1e21_V_per_m2": -4.0, "asymmetry": 0.02, "Vzz_axis": "at right angles to c", "isotope": "35Cl", "quadrupole_coupling_size_MHz": 7.9, "highest_NQR_line_MHz": 3.95}, "Cl2": {"Vzz_1e21_V_per_m2": -3.39, "asymmetry": 0.88, "Vzz_axis": "at right angles to c", "isotope": "35Cl", "quadrupole_coupling_size_MHz": 6.7, "highest_NQR_line_MHz": 3.75}, "Cl3": {"Vzz_1e21_V_per_m2": -3.73, "asymmetry": 0.91, "Vzz_axis": "at right angles to c", "isotope": "35Cl", "quadrupole_coupling_size_MHz": 7.37, "highest_NQR_line_MHz": 4.16}}}, "ground_state": {"method": "r²SCAN+U", "program": "dft", "energy_above_hull_meV_per_atom": 58, "magnetic_order": "ferromagnetic", "kind_of_order_is_decided_in_this_method": false}, "notes_on_the_results": {"notes": ["In 10²¹ V/m², Vzz comes out as −4.88 (asymmetry 0.01) at Ce and +10.8 (asymmetry 0.88) at Pu. That isn't given as a value, since the f shell may be partly filled, and this calculation can't be relied on for which of its orbitals are filled.", "By Löwdin's projections, Cl1's p orbital along the axis of Vzz holds 1.88 electrons, and the two across it 1.81 each on average; Cl2's p orbital along the axis of Vzz holds 1.88 electrons, and the two across it 1.81 each on average; Cl3's p orbital along the axis of Vzz holds 1.89 electrons, and the two across it 1.81 each on average. These counts move charge from anions to cations, so they compare only between sites with like neighbours, and to about 0.03 electron. In our tests an imbalance of under 0.2 electron followed the gradient poorly.", "Where the asymmetry is near 1, Vzz's sign and axis say little.", "The remaining notes are on the crystal's structure and ground state.", "The ground state's moments on plutonium are the spins alone, without the orbital moments that spin–orbit coupling brings. The real moments on plutonium, and their order, may be quite different, or they may vanish.", "The magnetic order is undecided, since the lowest states are too close to rank with confidence.", "The electrons with a U may settle in several states, and this is the lowest that a search found in this cell."]}, "run_times": {"this_property": ["r²SCAN+U single point with electric field gradients, 2 runs (18 atoms, spin-polarised): 5.1 min (384 k-points) and 5.3 min (192 k-points) on 16 vCPUs (Intel Xeon).", "r²SCAN+U single point (18 atoms, 256 k-points, spin-polarised): 5.2 min on 16 vCPUs (Intel Xeon).", "Together these used 4.2 vCPU-hours."]}}